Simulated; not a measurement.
{"formula": "Cs3TlAu6S5", "space_group": "P31m", "property": "band gap under pressure", "method": {"name": "r²SCAN+rVV10, from cells of slightly less and more volume with the shape and atoms relaxed, at 0 K", "program": "dft", "known_error": "In our tests of r²SCAN on nine mostly stiff crystals without moments, the gap's dE/d ln V was on average 1.0 eV from the measured one and its dE/dP 7 meV per GPa, though a soft crystal's error per GPa can be many times that."}, "notes": ["The slopes leave out spin–orbit coupling, which can change them.", "The remaining notes are on the crystal's structure and ground state.", "The gap in r²SCAN+rVV10 is typically 20 to 30% too narrow, by our tests."], "caution": "Some of these results are doubtful; see the notes after them.", "structure": {"cell": {"a": 10.064, "c": 5.349}, "sites": [["Cs", "3c", 0.3855, 0, 0], ["Tl", "1a", 0, 0, 0.4148], ["Au", "6d", 0.1702, 0.7191, 0.5159], ["S", "2b", "1/3", "2/3", 0.2861], ["S", "3c", 0.7597, 0, 0.7493]], "relaxed_in": "r²SCAN+rVV10", "starting_structure": "a calculated one, made by putting other elements into a structure from the Materials Project or the Crystallography Open Database and relaxing it with the learned potential PET-OMat"}, "values": {"gap_slope_with_pressure_meV_per_GPa": -42.3, "gap_slope_with_log_volume_eV": 0.6, "least_direct_gap_slope_with_log_volume_eV": 0.05, "hydrostatic_bulk_modulus_GPa": 14.3}, "ground_state": {"method": "r²SCAN+rVV10", "program": "dft", "energy_above_hull_meV_per_atom": 19, "band_gap_eV": 2.49, "band_gap_with_spin_orbit_eV": 2.4, "magnetic_order": "none"}, "notes_on_the_results": {"notes": ["With 2% less and more volume (steps of 0.02 in ln V), and the shape and atoms relaxed, the pressure changes by +0.30 and −0.27 GPa, which is a bulk modulus of 14.3 GPa. Each 1% of volume changes a by 0.02% and c by 0.96%.", "The r²SCAN+rVV10 gap changes by −10 meV when squeezed and by +14 meV when stretched, so dE/d ln V is 0.60 eV and dE/dP is −42.3 meV per GPa.", "The least direct gap changes by −3 meV when squeezed and by −1 meV when stretched, so its dE/d ln V is 0.05 eV and its dE/dP is −3.8 meV per GPa. The two sides differ, so that slope is rough.", "A slope of under 1 eV in the volume is within the method's error, so even its sign is unsure."]}, "run_times": {"this_property": ["r²SCAN+rVV10 relaxation in a fixed cell, 5 runs (15 atoms, 112 k-points): from 12 s (1 step) to 39 s (5 steps) on 16 vCPUs (Intel Xeon), summing to 2.1 min.", "r²SCAN+rVV10 single point with band energies, 3 runs (15 atoms, 24 k-points, bands at 33 k-points): 12 to 23 s each on 16 vCPUs (Intel Xeon), summing to 52 s.", "Together these used 48 vCPU-minutes."]}}